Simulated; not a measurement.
{"formula": "HgCdTeSe", "space_group": "R3m", "property": "orbital make-up of the electronic states", "method": {"name": "r²SCAN+rVV10, with Löwdin's projections of the states", "program": "our DFT code", "known_error": "In our tests on 61 crystals, our DFT code and VASP agreed within 0.05 eV on a centre and 1 point on a share nine times in ten, but another choice of orbitals often changes a share by 10 to 60% of itself, and typically moves a centre by 0.1 eV, or by 0.3 for an early metal's d and 0.7 for a metal's p."}, "notes": ["Our DFT code projects the states on free atoms' orbitals, made orthogonal by Löwdin's method, and our own script averages over energy, so counts and shares are approximate.", "A shell's centre is the mean energy of the middle 80% of its filled states, over all its element's atoms, and its marks are the means around their 10% and 90% points. Its count includes its share of the bonds, so a formally empty shell has one too.", "In our tests against measurement (in arXiv:1505.05245 and arXiv:2007.11150), r²SCAN put the d states of Zn and Cd 1.6 to 3.2 eV too high.", "Energies are from the Fermi level, and states are counted down to −17 eV. A shell may have gaps between its marks, so its centre is a mean and needn't be a level. Weight in a distant band can pull a mark far out, and the centre too.", "Densities of states are of both spins, and are converged to about 5%, except beside narrow peaks and in dips. Those at the Fermi level are averaged over about 0.1 eV, so beside a steep edge they take in its tail.", "The rest of the states lies in shells that aren't named, such as most elements' outer s, or in no orbital, as between the atoms. Most metals' empty p shells aren't projected on, so their neighbours' counts and shares take in part of that weight.", "These states are calculated without spin–orbit coupling, which would split Hg 5d, Se 4p and Te 5p."], "caution": "The crystal's structure or ground state is in some doubt; see the notes after the results.", "structure": {"cell": {"a": 4.474, "c": 21.857}, "sites": [["Hg", "3a", 0, 0, 0], ["Cd", "3a", 0, 0, 0.4892], ["Te", "3a", 0, 0, 0.6189], ["Se", "3a", 0, 0, 0.1219]], "relaxed_in": "r²SCAN+rVV10", "starting_structure": "a calculated one from the Alexandria database"}, "values": {"filled_shells": {"Hg 5d": {"electrons_per_atom": 10.0, "centre_eV": -6.96, "lower_mark_eV": -7.2, "upper_mark_eV": -6.0}, "Cd 4d": {"electrons_per_atom": 10.0, "centre_eV": -8.7, "lower_mark_eV": -8.9, "upper_mark_eV": -8.5}, "Te 5s": {"electrons_per_atom": 1.9, "centre_eV": -11.24, "lower_mark_eV": -11.7, "upper_mark_eV": -6.8}, "Te 5p": {"electrons_per_atom": 4.9, "centre_eV": -2.37, "lower_mark_eV": -5.9, "upper_mark_eV": -0.7}, "Se 4p": {"electrons_per_atom": 5.1, "centre_eV": -2.78, "lower_mark_eV": -5.5, "upper_mark_eV": -1.4}}, "states_at_the_fermi_level_per_eV_per_atom": 0.003, "mean_states_per_eV_per_atom_in_ranges_from_the_fermi_level": {"−1.5 to 0 eV": 0.44, "−0.3 to 0 eV": 0.12, "0 to 0.3 eV": 0.001, "0 to 1.5 eV": 0.025}, "shares_at_the_fermi_level_percent": {"Te 5p": 80, "Hg 5d": 8, "Se 4p": 8, "Cd 4d": 1, "the rest": 3}, "states_at_the_fermi_level_per_eV_per_atom_of_its_element": {"Hg 5d": 0.001, "Cd 4d": 0.0, "Te 5s": 0.0, "Te 5p": 0.008, "Se 4p": 0.001}}, "ground_state": {"method": "r²SCAN+rVV10", "program": "our DFT code", "energy_above_hull_meV_per_atom": 41, "magnetic_order": "none"}, "notes_on_the_results": {"notes": ["Within 1.5 eV of the Fermi level the density of states, per eV and atom and averaged over about 0.1 eV, is highest (0.85) at the lower end of that range. Unaveraged, it is under 0.002, as in a gap or a very light band, from about +0.01 to +0.31 eV.", "The remaining notes are on the crystal's structure and ground state.", "The ground state's bands, in r²SCAN+rVV10, touch or overlap only slightly, and that functional can close a real gap."]}, "run_times": {"this_property": ["Our DFT code, r²SCAN+rVV10 single point with density of states (4 atoms, 9×9×9 k-mesh, 17×17×17 k-mesh for the density of states): 21 s on 16 vCPUs (AMD EPYC)."]}}